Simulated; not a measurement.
{"material": "Cr on ZnO(10-10)", "family": "contacts to zinc oxide and gallium oxide", "design": {"semiconductor": "ZnO", "face": "(10-10)", "contact": "Cr"}, "name": "Cr on ZnO(10-10)", "semiconductor": "ZnO", "semiconductor_face": "(10-10)", "contact": "Cr", "contact_structure": "bcc", "contact_space_group": "Im-3m", "spin": "none, so any magnetic order is left out", "terminating_element": null, "segregated_element": null, "method": "Periodic cells of alternating semiconductor and contact, each with two interfaces and its own orientation of the contact, which takes the strain. The learned potential PET-MAD chose each cell's endings and arrangement. Our DFT code then relaxed all but the semiconductor's middle in r²SCAN (PAW, 480 eV). A barrier joins r²SCAN's Fermi level to the bulk's HSE06 band edges through the electrostatic potential in that middle, with spin–orbit coupling in the valence edge. It and the interface energy are means of the cell's two interfaces. The interface energy is against the bulk semiconductor and the strained contact, whose strain energy is the learned potential's, at the chemical potentials given, which are in the middle of any range that is left free, and against the pure element for any added atoms. That with no reservoir has each cell at the potentials that favour it least, of those that the two crystals allow. A relaxation has settled once its forces are under 0.12 eV/Å and the next step promises under 0.03 eV, or once they are under 0.35 eV/Å and two steps have gained under 0.03 eV.", "check_against_measurements": {"summary": "This method failed its comparison with measurements on such contacts. Against published electron barriers of 28 contacts on ZnO and β-Ga₂O₃, it was 0.57 eV off (root mean square), and 0.28 eV too low on average. The difference between two contacts was 0.75 eV off, which is worse than the 0.25 eV of predicting none, as it makes barriers vary with the metal far more than measured ones do. Compounds and interface energies are unchecked. That comparison came before the search was made to favour stoichiometric faces, and a rerun of most of its cases was still worse than predicting none. The calculated gaps of ZnO and β-Ga₂O₃ are only 2.50 and 4.19 eV, against a measured 3.35 (as quoted in Allen's thesis, University of Canterbury, 2008) and 4.88 (as quoted by Mock et al., Physical Review B 96, 245205, 2017), so hole barriers are probably too low. So these values are this method's, and aren't known to be a real contact's.", "properties": {}}, "notes": ["every interface is clean and at 0 K; the search lets the outer 3 to 4 Å of each crystal mix, which for a reactive metal can take up most or all of the contact, as that may be only 11 Å thick", "the search is short and can miss the lowest arrangement, and the barriers have no image lowering or band bending", "the k-mesh is shifted to leave out the zone's centre, so states at a band's very edge aren't sampled; a negative barrier means that the Fermi level lies in the band, and its size is rough", "VASP supplied the band edges' small steps from the k-mesh to the true extrema, and the spin–orbit shift", "in choosing the cells, any more or less O than a stoichiometric face has was priced at whichever end of the semiconductor's range of chemical potentials favours it least"], "caution": "Some of these results are doubtful; see the notes after them.", "electron_barrier_eV": -0.04, "hole_barrier_eV": 2.54, "hse06_band_gap_eV": 2.5, "interface_energy_J_per_m2": 1.38, "interface_energy_with_no_reservoir_J_per_m2": 2.04, "values_are": "means over the cells", "cells_without_a_result": 0, "barrier_standard_error_eV": 0.14, "barrier_standard_error_is": "from the 0.27 eV by which such a contact's cells usually scatter", "chemical_potentials_against_the_elements_eV": {"Zn": -1.64, "O": -1.64, "Cr": 0.0}, "cells": [{"contact_face": "(211)", "contact_strains_percent": [-0.1, -1.3], "area_angstrom2": 67.7, "formula": "Cr76O59Zn55", "electron_barrier_eV": -0.06, "hole_barrier_eV": 2.56, "interface_energy_J_per_m2": 1.31, "rough_electron_barriers_at_the_semiconductors_upper_and_lower_faces_from_the_field_in_its_middle_eV": [-0.01, -0.12], "k_mesh": [4, 4, 1], "largest_force_eV_per_angstrom": 0.116, "relaxation_settled": true, "thickest_mixed_layer_angstrom": 0.1, "contact_atoms": 76, "contact_atoms_over_3.6_angstrom_from_the_semiconductors": 40, "structure_from_the_learned_potential": {"lattice_angstrom": [[6.478, 5.226, 0.0], [-6.478, 5.226, 0.0], [-1.071, 0.283, 32.617]], "species": ["Cr", "Cr", "Cr", "Cr", "Cr", "Cr", "Cr", "Cr", "Cr", "Cr", "Cr", "Cr", "Cr", "Cr", "Cr", "Cr", "Cr", "Zn", "Cr", "Cr", "Cr", "O", "O", "O", "Zn", "Zn", "O", "O", "Zn", "O", "Zn", "Zn", "Zn", "O", "O", "Zn", "O", "O", "O", "O", "Zn", "Zn", "Zn", "O", "Zn", "Zn", "O", "Zn", "O", "Zn", "O", "Zn", "O", "Zn", "O", "Zn", "O", "Zn", "O", "Zn", "O", "Zn", "O", "Zn", "O", "Zn", "O", "Zn", "O", "Zn", "O", "Zn", "O", "Zn", "O", "Zn", "O", "Zn", "O", "Zn", "O", "Zn", "O", "Zn", "O", "Zn", "O", "Zn", "O", "Zn", "O", "Zn", "O", "Zn", "O", "Zn", "O", "Zn", "O", "Zn", "O", "Zn", "O", "Zn", "O", "Zn", "O", "Zn", "O", "Zn", "Zn", "O", "O", "Zn", "Zn", "O", "O", "O", "Zn", "O", "O", "Zn", "Zn", "Zn", "O", "Zn", "O", "Zn", "Zn", "O", "O", "O", "O", "O", "Cr", "Cr", "Cr", "Cr", "Cr", "Cr", "Cr", "Cr", "Cr", "Cr", "Cr", "Cr", "Cr", "Cr", "Cr", "Cr", "Cr", "Cr", "Cr", "Cr", "Cr", "Cr", "Cr", "Cr", "Cr", "Cr", "Cr", "Cr", "Cr", "Cr", "Cr", "Cr", "Cr", "Cr", "Cr", "Cr", "Cr", "Cr", "Cr", "Cr", "Cr", "Cr", "Cr", "Cr", "Cr", "Cr", "Cr", "Cr", "Cr", "Cr", "Cr", "Cr", "Cr", "Cr", "Cr", "Cr"], "cartesian_positions_angstrom": [[1.978, 3.352, -12.856], [-2.659, 2.584, -12.749], [-0.802, 7.076, -12.741], [-1.754, 4.85, -12.688], [0.111, 9.283, -12.686], [2.913, 5.584, -12.678], [1.059, 1.079, -12.655], [-0.529, 2.618, -11.654], [0.423, 4.732, -11.636], [4.063, 3.327, -11.584], [-3.159, 6.334, -11.532], [-4.206, 3.997, -11.51], [5.063, 5.611, -11.492], [1.33, 7.091, -11.439], [2.607, 5.032, -10.561], [-0.36, 8.668, -10.491], [-5.553, 5.596, -10.491], [1.69, 2.729, -10.508], [3.689, 7.169, -10.458], [-2.104, 4.19, -10.447], [-0.924, 6.466, -10.416], [0.838, 5.732, -10.058], [-3.768, 5.228, -10.026], [5.841, 5.138, -9.614], [-2.674, 8.091, -9.201], [-0.368, 2.716, -9.201], [3.228, 6.093, -9.098], [-1.493, 5.305, -8.985], [1.781, 8.148, -8.994], [0.148, 8.396, -7.604], [-0.102, 5.215, -7.48], [-0.036, 10.364, -7.516], [-3.119, 5.213, -7.513], [-3.39, 3.264, -7.47], [3.33, 3.251, -7.398], [3.223, 5.233, -7.352], [-0.046, 3.214, -7.401], [-4.842, 5.836, -6.705], [1.531, 5.803, -6.55], [4.893, 5.844, -6.549], [1.638, 2.586, -6.581], [-1.742, 2.598, -6.562], [-1.474, 7.834, -6.519], [-1.632, 5.893, -6.425], [1.59, 7.77, -6.371], [1.608, 5.188, -4.633], [1.624, 3.214, -4.714], [-1.623, 5.2, -4.606], [-1.632, 3.222, -4.701], [4.867, 5.238, -4.643], [-1.602, 8.491, -4.684], [-4.853, 5.292, -4.719], [1.616, 8.53, -4.624], [0.0, 2.62, -3.74], [0.0, 0.64, -3.74], [-3.239, 2.62, -3.74], [3.239, 5.866, -3.74], [3.239, 2.62, -3.74], [-3.239, 5.866, -3.74], [0.0, 7.846, -3.74], [0.0, 5.866, -3.74], [3.239, 5.233, -1.87], [3.239, 3.253, -1.87], [0.0, 5.233, -1.87], [0.0, 3.253, -1.87], [0.0, 0.008, -1.87], [0.0, 8.479, -1.87], [-3.239, 5.233, -1.87], [-3.239, 3.253, -1.87], [1.619, 2.62, -0.935], [-4.858, 5.866, -0.935], [-1.619, 2.62, -0.935], [4.858, 5.866, -0.935], [-1.619, 7.846, -0.935], [-1.619, 5.866, -0.935], [1.619, 7.846, -0.935], [1.619, 5.866, -0.935], [4.858, 5.233, 0.935], [-1.619, 8.479, 0.935], [1.619, 5.233, 0.935], [1.619, 3.253, 0.935], [-4.858, 5.233, 0.935], [1.619, 8.479, 0.935], [-1.619, 5.233, 0.935], [-1.619, 3.253, 0.935], [3.239, 2.62, 1.87], [-3.239, 5.866, 1.87], [0.0, 2.62, 1.87], [0.0, 0.64, 1.87], [0.0, 7.846, 1.87], [0.0, 5.866, 1.87], [-3.239, 2.62, 1.87], [3.239, 5.866, 1.87], [0.0, 0.008, 3.74], [0.0, 8.479, 3.74], [3.239, 5.233, 3.74], [3.239, 3.253, 3.74], [-3.239, 5.233, 3.74], [-3.239, 3.253, 3.74], [0.0, 5.233, 3.74], [0.0, 3.253, 3.74], [-1.623, 7.823, 4.648], [-1.632, 5.833, 4.724], [1.621, 2.669, 4.658], [-4.853, 5.917, 4.583], [1.615, 7.811, 4.629], [1.619, 5.844, 4.688], [-1.617, 2.628, 4.686], [4.873, 5.871, 4.706], [-4.829, 5.169, 6.335], [1.616, 5.245, 6.557], [-1.68, 8.467, 6.518], [1.649, 3.275, 6.544], [5.01, 5.23, 6.571], [-1.708, 5.215, 6.601], [1.606, 8.444, 6.513], [-1.642, 3.228, 6.634], [-0.052, 6.007, 7.375], [-3.25, 7.734, 7.397], [3.319, 5.762, 7.43], [0.2, 0.662, 7.45], [0.025, 2.617, 7.467], [3.212, 7.754, 7.458], [-0.032, 8.039, 7.488], [-3.382, 5.793, 7.533], [-4.844, 5.593, 9.021], [-0.888, 8.995, 9.12], [-0.122, 5.851, 9.238], [3.476, 5.162, 9.235], [2.289, 7.744, 9.219], [0.658, 3.369, 9.228], [-3.106, 7.329, 9.781], [-1.324, 1.349, 9.807], [-1.972, 4.154, 9.89], [5.926, 5.012, 10.558], [-2.414, 5.795, 10.578], [-1.581, 8.134, 10.591], [0.189, 2.215, 10.608], [-3.59, 3.598, 10.618], [1.983, 6.683, 10.664], [1.263, 4.345, 10.672], [4.297, 6.648, 11.58], [2.478, 2.191, 11.588], [-4.992, 5.144, 11.616], [-1.25, 3.689, 11.675], [3.355, 4.452, 11.706], [-0.329, 5.937, 11.728], [0.561, 8.106, 11.821], [-0.94, 9.664, 12.831], [2.758, 8.175, 12.843], [0.921, 3.675, 12.849], [-2.806, 5.194, 12.85], [-0.007, 1.453, 12.857], [-1.898, 7.406, 12.896], [1.856, 5.916, 12.93], [-5.268, 4.423, 14.041], [-4.351, 6.637, 14.006], [-1.576, 2.909, 13.996], [3.064, 3.641, 14.024], [-0.649, 5.145, 14.032], [3.998, 5.904, 14.022], [0.289, 7.402, 14.05], [-0.333, 0.671, 15.188], [0.598, 2.91, 15.21], [-3.115, 4.4, 15.214], [1.523, 5.147, 15.199], [-2.181, 6.642, 15.204], [2.453, 7.401, 15.235], [-1.256, 8.887, 15.224], [-1.872, 2.148, 16.365], [-0.953, 4.393, 16.374], [-4.648, 5.884, 16.373], [-0.024, 6.635, 16.385], [2.753, 2.9, 16.377], [0.899, 8.88, 16.395], [3.684, 5.138, 16.365], [-3.415, 3.644, 17.57], [-2.499, 5.881, 17.546], [0.281, 2.127, 17.51], [-1.563, 8.123, 17.555], [1.212, 4.397, 17.55], [5.852, 5.142, 17.558], [2.132, 6.624, 17.531], [-4.968, 5.13, 18.754], [2.436, 2.133, 18.707], [-1.257, 3.605, 18.688], [3.397, 4.397, 18.73], [-0.351, 5.891, 18.74], [4.299, 6.601, 18.719], [0.591, 8.109, 18.748]]}, "structure_relaxed_in_r2scan": {"lattice_angstrom": [[6.478, 5.226, 0.0], [-6.478, 5.226, 0.0], [-1.064, 0.261, 32.624]], "species": ["Cr", "Cr", "Cr", "Cr", "Cr", "Cr", "Cr", "Cr", "Cr", "Cr", "Cr", "Cr", "Cr", "Cr", "Cr", "Cr", "Cr", "Zn", "Cr", "Cr", "Cr", "O", "O", "O", "Zn", "Zn", "O", "O", "Zn", "O", "Zn", "Zn", "Zn", "O", "O", "Zn", "O", "O", "O", "O", "Zn", "Zn", "Zn", "O", "Zn", "Zn", "O", "Zn", "O", "Zn", "O", "Zn", "O", "Zn", "O", "Zn", "O", "Zn", "O", "Zn", "O", "Zn", "O", "Zn", "O", "Zn", "O", "Zn", "O", "Zn", "O", "Zn", "O", "Zn", "O", "Zn", "O", "Zn", "O", "Zn", "O", "Zn", "O", "Zn", "O", "Zn", "O", "Zn", "O", "Zn", "O", "Zn", "O", "Zn", "O", "Zn", "O", "Zn", "O", "Zn", "O", "Zn", "O", "Zn", "O", "Zn", "O", "Zn", "O", "Zn", "Zn", "O", "O", "Zn", "Zn", "O", "O", "O", "Zn", "O", "O", "Zn", "Zn", "Zn", "O", "Zn", "O", "Zn", "Zn", "O", "O", "O", "O", "O", "Cr", "Cr", "Cr", "Cr", "Cr", "Cr", "Cr", "Cr", "Cr", "Cr", "Cr", "Cr", "Cr", "Cr", "Cr", "Cr", "Cr", "Cr", "Cr", "Cr", "Cr", "Cr", "Cr", "Cr", "Cr", "Cr", "Cr", "Cr", "Cr", "Cr", "Cr", "Cr", "Cr", "Cr", "Cr", "Cr", "Cr", "Cr", "Cr", "Cr", "Cr", "Cr", "Cr", "Cr", "Cr", "Cr", "Cr", "Cr", "Cr", "Cr", "Cr", "Cr", "Cr", "Cr", "Cr", "Cr"], "cartesian_positions_angstrom": [[1.977, 3.374, -12.853], [-2.639, 2.619, -12.777], [-0.791, 7.102, -12.762], [-1.753, 4.882, -12.723], [0.098, 9.32, -12.729], [2.917, 5.623, -12.712], [1.054, 1.111, -12.705], [-0.533, 2.649, -11.657], [0.415, 4.77, -11.688], [4.038, 3.345, -11.606], [-3.157, 6.366, -11.555], [-4.229, 4.012, -11.533], [5.068, 5.667, -11.518], [1.364, 7.127, -11.502], [2.602, 5.011, -10.562], [-0.349, 8.744, -10.538], [-5.521, 5.609, -10.513], [1.673, 2.741, -10.498], [3.693, 7.163, -10.439], [-2.081, 4.166, -10.48], [-0.914, 6.486, -10.425], [0.851, 5.765, -10.131], [-3.741, 5.227, -10.071], [5.853, 5.192, -9.633], [-2.654, 8.142, -9.227], [-0.363, 2.752, -9.2], [3.188, 6.095, -9.086], [-1.478, 5.296, -8.994], [1.753, 8.159, -8.986], [0.151, 8.43, -7.537], [-0.116, 5.216, -7.483], [-0.036, 10.389, -7.544], [-3.095, 5.221, -7.562], [-3.396, 3.278, -7.448], [3.342, 3.254, -7.396], [3.215, 5.227, -7.359], [-0.048, 3.225, -7.374], [-4.83, 5.84, -6.712], [1.524, 5.808, -6.544], [4.89, 5.852, -6.549], [1.645, 2.588, -6.602], [-1.746, 2.607, -6.57], [-1.474, 7.844, -6.52], [-1.638, 5.905, -6.416], [1.597, 7.781, -6.358], [1.605, 5.181, -4.65], [1.625, 3.209, -4.704], [-1.625, 5.197, -4.619], [-1.632, 3.222, -4.685], [4.869, 5.239, -4.661], [-1.604, 8.495, -4.662], [-4.85, 5.296, -4.752], [1.617, 8.537, -4.596], [0.0, 2.62, -3.74], [0.0, 0.64, -3.74], [-3.239, 2.62, -3.74], [3.239, 5.866, -3.74], [3.239, 2.62, -3.74], [-3.239, 5.866, -3.74], [0.0, 7.846, -3.74], [0.0, 5.866, -3.74], [3.239, 5.233, -1.87], [3.239, 3.253, -1.87], [0.0, 5.233, -1.87], [0.0, 3.253, -1.87], [0.0, 0.008, -1.87], [0.0, 8.479, -1.87], [-3.239, 5.233, -1.87], [-3.239, 3.253, -1.87], [1.619, 2.62, -0.935], [-4.858, 5.866, -0.935], [-1.619, 2.62, -0.935], [4.858, 5.866, -0.935], [-1.619, 7.846, -0.935], [-1.619, 5.866, -0.935], [1.619, 7.846, -0.935], [1.619, 5.866, -0.935], [4.858, 5.233, 0.935], [-1.619, 8.479, 0.935], [1.619, 5.233, 0.935], [1.619, 3.253, 0.935], [-4.858, 5.233, 0.935], [1.619, 8.479, 0.935], [-1.619, 5.233, 0.935], [-1.619, 3.253, 0.935], [3.239, 2.62, 1.87], [-3.239, 5.866, 1.87], [0.0, 2.62, 1.87], [0.0, 0.64, 1.87], [0.0, 7.846, 1.87], [0.0, 5.866, 1.87], [-3.239, 2.62, 1.87], [3.239, 5.866, 1.87], [0.0, 0.008, 3.74], [0.0, 8.479, 3.74], [3.239, 5.233, 3.74], [3.239, 3.253, 3.74], [-3.239, 5.233, 3.74], [-3.239, 3.253, 3.74], [0.0, 5.233, 3.74], [0.0, 3.253, 3.74], [-1.624, 7.816, 4.659], [-1.632, 5.829, 4.712], [1.623, 2.674, 4.678], [-4.852, 5.924, 4.566], [1.612, 7.81, 4.652], [1.619, 5.847, 4.679], [-1.617, 2.634, 4.7], [4.875, 5.879, 4.685], [-4.815, 5.187, 6.331], [1.612, 5.265, 6.581], [-1.709, 8.477, 6.501], [1.643, 3.292, 6.541], [5.007, 5.242, 6.57], [-1.701, 5.241, 6.625], [1.588, 8.463, 6.52], [-1.641, 3.248, 6.624], [-0.053, 6.058, 7.369], [-3.267, 7.763, 7.45], [3.326, 5.775, 7.411], [0.207, 0.666, 7.432], [0.02, 2.621, 7.483], [3.216, 7.762, 7.464], [-0.07, 8.097, 7.513], [-3.382, 5.82, 7.523], [-4.86, 5.55, 9.026], [-1.014, 9.083, 9.086], [-0.093, 5.911, 9.244], [3.541, 5.124, 9.222], [2.351, 7.78, 9.209], [0.668, 3.325, 9.215], [-3.132, 7.344, 9.818], [-1.336, 1.367, 9.829], [-1.962, 4.182, 9.927], [5.918, 5.024, 10.626], [-2.41, 5.823, 10.576], [-1.559, 8.152, 10.61], [0.186, 2.228, 10.614], [-3.589, 3.626, 10.647], [2.038, 6.68, 10.642], [1.272, 4.376, 10.664], [4.295, 6.62, 11.616], [2.454, 2.17, 11.606], [-4.978, 5.18, 11.63], [-1.254, 3.681, 11.683], [3.358, 4.452, 11.729], [-0.301, 5.959, 11.716], [0.569, 8.109, 11.809], [-0.94, 9.653, 12.874], [2.772, 8.17, 12.854], [0.912, 3.671, 12.853], [-2.801, 5.194, 12.868], [-0.014, 1.441, 12.89], [-1.894, 7.4, 12.913], [1.845, 5.902, 12.936], [-5.263, 4.405, 14.043], [-4.36, 6.639, 14.017], [-1.567, 2.901, 14.014], [3.06, 3.632, 14.032], [-0.645, 5.133, 14.032], [3.989, 5.896, 14.04], [0.287, 7.39, 14.049], [-0.333, 0.662, 15.204], [0.596, 2.898, 15.22], [-3.113, 4.394, 15.211], [1.519, 5.141, 15.201], [-2.173, 6.635, 15.21], [2.452, 7.386, 15.24], [-1.257, 8.879, 15.232], [-1.876, 2.14, 16.359], [-0.948, 4.386, 16.365], [-4.638, 5.876, 16.366], [-0.028, 6.625, 16.378], [2.756, 2.895, 16.369], [0.897, 8.875, 16.378], [3.684, 5.13, 16.361], [-3.406, 3.643, 17.552], [-2.495, 5.874, 17.534], [0.283, 2.129, 17.512], [-1.561, 8.118, 17.54], [1.219, 4.392, 17.54], [5.853, 5.138, 17.546], [2.138, 6.627, 17.52], [-4.959, 5.124, 18.732], [2.449, 2.132, 18.696], [-1.262, 3.604, 18.657], [3.39, 4.399, 18.711], [-0.334, 5.884, 18.723], [4.291, 6.606, 18.702], [0.604, 8.11, 18.729]]}}, {"contact_face": "(211)", "contact_strains_percent": [1.5, -2.8], "area_angstrom2": 67.7, "formula": "Cr76O75Zn71", "electron_barrier_eV": -0.12, "hole_barrier_eV": 2.62, "interface_energy_J_per_m2": 1.34, "k_mesh": [4, 2, 1], "largest_force_eV_per_angstrom": 0.099, "relaxation_settled": true, "thickest_mixed_layer_angstrom": 0.4, "contact_atoms": 76, "contact_atoms_over_3.6_angstrom_from_the_semiconductors": 41, "structure_from_the_learned_potential": {"lattice_angstrom": [[3.239, 5.226, 0.0], [-9.716, 5.226, 0.0], [-4.846, 2.392, 38.109]], "species": ["Cr", "Cr", "Cr", "Cr", "Cr", "Cr", "Cr", "Cr", "Cr", "Cr", "Cr", "Cr", "Cr", "Cr", "O", "Cr", "Cr", "Cr", "Cr", "Cr", "Cr", "O", "O", "Zn", "Zn", "Zn", "Zn", "O", "O", "O", "Zn", "O", "O", "Zn", "O", "Zn", "O", "Zn", "O", "O", "Zn", "Zn", "Zn", "O", "Zn", "O", "O", "Zn", "Zn", "O", "O", "Zn", "O", "Zn", "O", "O", "O", "O", "Zn", "Zn", "Zn", "Zn", "Zn", "O", "Zn", "O", "Zn", "O", "Zn", "O", "Zn", "O", "Zn", "O", "Zn", "O", "Zn", "O", "Zn", "O", "Zn", "O", "Zn", "O", "Zn", "O", "Zn", "O", "Zn", "O", "Zn", "O", "Zn", "O", "Zn", "O", "Zn", "O", "Zn", "O", "Zn", "O", "Zn", "O", "Zn", "O", "Zn", "O", "Zn", "O", "Zn", "O", "Zn", "O", "Zn", "O", "Zn", "O", "Zn", "O", "Zn", "O", "Zn", "O", "Zn", "O", "Zn", "Zn", "Zn", "Zn", "O", "O", "O", "O", "Zn", "O", "O", "Zn", "Zn", "O", "Zn", "O", "O", "Zn", "Zn", "O", "O", "Zn", "O", "Zn", "Zn", "Zn", "O", "O", "O", "Zn", "Zn", "O", "O", "O", "Zn", "Zn", "Zn", "O", "O", "Cr", "O", "Cr", "Cr", "Cr", "Cr", "Cr", "Cr", "Cr", "Cr", "Cr", "Cr", "Cr", "Cr", "Cr", "Cr", "Cr", "Cr", "Cr", "Cr", "Cr", "Cr", "Cr", "Cr", "Cr", "Cr", "Cr", "Cr", "Cr", "Cr", "Cr", "Cr", "Cr", "Cr", "Cr", "Cr", "Cr", "Cr", "Cr", "Cr", "Cr", "Cr", "Cr", "Cr", "Cr", "Cr", "Cr", "Cr", "Cr", "Cr", "Cr", "Cr", "Cr", "Cr", "Cr", "Cr", "Cr"], "cartesian_positions_angstrom": [[-3.495, 7.278, -15.715], [-5.8, 6.5, -15.67], [2.572, 5.038, -15.624], [-8.081, 5.76, -15.614], [0.213, 4.307, -15.591], [-2.098, 3.566, -15.57], [-4.472, 2.75, -15.533], [-4.417, 4.946, -14.6], [-7.93, 7.878, -14.489], [-0.537, 1.938, -14.464], [-5.685, 8.586, -14.455], [-6.699, 4.172, -14.429], [0.482, 6.359, -14.348], [-2.096, 5.836, -14.32], [-0.977, 7.345, -13.66], [-2.888, 3.55, -13.496], [-4.224, 6.818, -13.483], [1.949, 4.741, -13.42], [-0.436, 4.092, -13.419], [-8.862, 5.533, -13.269], [-6.465, 6.138, -13.249], [0.466, 5.537, -12.57], [-1.996, 4.906, -12.544], [-5.446, 3.346, -12.4], [-1.259, 2.002, -12.021], [1.437, 2.656, -11.986], [-4.929, 8.612, -11.976], [-5.015, 6.397, -11.914], [2.818, 5.298, -11.819], [-7.675, 5.942, -11.822], [-1.635, 5.005, -10.511], [-4.901, 3.31, -10.51], [-1.64, 2.982, -10.362], [-4.843, 5.301, -10.268], [1.582, 3.135, -10.126], [1.678, 5.096, -10.114], [-4.851, 8.626, -10.087], [-8.074, 5.37, -9.934], [-0.076, 5.73, -9.5], [-3.127, 5.825, -9.481], [-3.357, 2.504, -9.494], [-3.178, 7.818, -9.388], [-6.434, 7.85, -9.228], [-6.361, 5.891, -9.198], [-0.085, 2.578, -9.204], [-0.038, 0.621, -9.135], [-3.266, 3.194, -7.634], [-3.212, 5.192, -7.562], [-0.026, 5.243, -7.518], [-3.218, 8.429, -7.52], [-0.022, 3.269, -7.411], [-6.438, 5.179, -7.36], [-6.474, 8.457, -7.377], [-6.493, 10.42, -7.28], [-1.635, 5.842, -6.583], [-4.78, 5.82, -6.546], [1.552, 5.876, -6.534], [-8.068, 5.848, -6.495], [-1.685, 2.631, -6.544], [-1.6, 7.823, -6.559], [-4.815, 7.799, -6.525], [-8.116, 7.827, -6.491], [-1.62, 5.241, -4.678], [-1.63, 3.256, -4.692], [1.607, 5.238, -4.648], [1.618, 3.262, -4.654], [-4.847, 5.22, -4.651], [-4.856, 3.236, -4.708], [-8.094, 5.209, -4.618], [-4.852, 8.462, -4.68], [-3.239, 2.62, -3.74], [0.0, 5.866, -3.74], [0.0, 2.62, -3.74], [0.0, 0.64, -3.74], [-3.239, 7.846, -3.74], [-3.239, 5.866, -3.74], [-6.478, 7.846, -3.74], [-6.478, 5.866, -3.74], [0.0, 5.233, -1.87], [0.0, 3.253, -1.87], [0.0, 0.008, -1.87], [-6.478, 8.479, -1.87], [-3.239, 5.233, -1.87], [-3.239, 3.253, -1.87], [-6.478, 5.233, -1.87], [-3.239, 8.479, -1.87], [-1.619, 2.62, -0.935], [1.619, 5.866, -0.935], [1.619, 2.62, -0.935], [-8.097, 5.866, -0.935], [-4.858, 2.62, -0.935], [-1.619, 5.866, -0.935], [-4.858, 7.846, -0.935], [-4.858, 5.866, -0.935], [1.619, 5.233, 0.935], [1.619, 3.253, 0.935], [-8.097, 5.233, 0.935], [-4.858, 8.479, 0.935], [-1.619, 5.233, 0.935], [-1.619, 3.253, 0.935], [-4.858, 5.233, 0.935], [-4.858, 3.253, 0.935], [0.0, 2.62, 1.87], [0.0, 0.64, 1.87], [-6.478, 7.846, 1.87], [-6.478, 5.866, 1.87], [-3.239, 2.62, 1.87], [0.0, 5.866, 1.87], [-3.239, 7.846, 1.87], [-3.239, 5.866, 1.87], [0.0, 0.008, 3.74], [-6.478, 8.479, 3.74], [-6.478, 5.233, 3.74], [-3.239, 8.479, 3.74], [0.0, 5.233, 3.74], [0.0, 3.253, 3.74], [-3.239, 5.233, 3.74], [-3.239, 3.253, 3.74], [1.628, 2.61, 4.658], [-8.103, 5.848, 4.725], [-4.866, 7.861, 4.675], [-4.871, 5.878, 4.676], [-1.61, 2.59, 4.617], [1.631, 5.842, 4.699], [-4.868, 2.624, 4.635], [-1.616, 5.877, 4.642], [-1.61, 5.193, 6.465], [1.694, 5.185, 6.545], [-4.939, 5.261, 6.528], [-8.123, 5.23, 6.586], [-4.899, 3.276, 6.517], [-1.54, 3.216, 6.504], [1.669, 3.209, 6.555], [-4.918, 8.474, 6.58], [-3.226, 2.568, 7.241], [-3.245, 5.904, 7.32], [0.021, 5.832, 7.374], [-3.274, 7.868, 7.426], [0.058, 2.541, 7.435], [-6.522, 5.841, 7.6], [-6.489, 7.841, 7.589], [0.005, 0.564, 7.657], [-3.183, 3.278, 9.072], [-3.243, 5.23, 9.117], [0.073, 5.178, 9.198], [0.196, 3.217, 9.308], [-3.331, 8.421, 9.391], [-6.59, 5.184, 9.447], [-6.507, 8.42, 9.526], [-6.486, 10.417, 9.567], [-1.557, 7.839, 9.908], [-1.558, 2.755, 9.966], [-1.606, 5.884, 10.005], [-4.825, 5.727, 10.167], [1.535, 6.012, 10.237], [-4.887, 7.713, 10.376], [-8.1, 7.77, 10.516], [-8.086, 5.717, 10.681], [-3.959, 3.014, 11.714], [-1.352, 3.583, 11.758], [-1.946, 5.651, 11.887], [-4.607, 4.948, 11.921], [0.721, 6.241, 11.947], [1.368, 3.359, 12.33], [-5.476, 7.668, 12.359], [-8.039, 5.324, 12.666], [0.058, 1.076, 12.887], [-2.551, 3.364, 13.176], [-0.224, 4.045, 13.213], [-1.628, 7.821, 13.269], [-3.849, 7.161, 13.303], [-6.288, 6.243, 13.301], [2.291, 4.711, 13.274], [1.254, 2.297, 14.04], [-5.98, 8.504, 14.207], [-0.14, 6.122, 14.26], [-2.436, 5.398, 14.327], [-6.924, 3.92, 14.35], [-1.104, 1.726, 14.314], [-4.713, 4.667, 14.41], [1.464, 4.504, 15.391], [-0.888, 3.766, 15.428], [-6.941, 6.065, 15.467], [-4.593, 6.79, 15.485], [-9.177, 5.289, 15.485], [-3.247, 3.03, 15.514], [-2.284, 7.505, 15.562], [-6.866, 8.124, 16.576], [-3.14, 5.12, 16.659], [-4.546, 8.875, 16.636], [0.55, 2.159, 16.579], [-0.828, 5.854, 16.627], [-5.465, 4.4, 16.676], [-1.765, 1.396, 16.589], [2.944, 4.998, 17.784], [-3.068, 7.236, 17.825], [-7.692, 5.759, 17.821], [0.634, 4.241, 17.787], [-3.982, 2.75, 17.832], [-5.387, 6.497, 17.832], [-1.677, 3.493, 17.808], [-0.22, 1.86, 18.958], [-6.235, 4.114, 19.001], [-7.621, 7.846, 18.969], [0.708, 6.34, 18.963], [-3.915, 4.856, 18.994], [-5.316, 8.598, 18.991], [-1.602, 5.595, 18.98], [-0.159, 3.964, 20.116], [-6.146, 6.222, 20.164], [2.172, 4.716, 20.156], [-2.463, 3.215, 20.142], [-3.837, 6.961, 20.154], [-8.462, 5.462, 20.163], [-1.527, 7.7, 20.151], [-0.068, 6.065, 21.315], [-6.06, 8.315, 21.362], [-1.013, 1.583, 21.293], [-2.377, 5.328, 21.333], [-6.999, 3.839, 21.345], [1.33, 2.321, 21.319], [-4.695, 4.595, 21.337]]}, "structure_relaxed_in_r2scan": {"lattice_angstrom": [[3.239, 5.226, 0.0], [-9.716, 5.226, 0.0], [-4.875, 2.393, 38.1]], "species": ["Cr", "Cr", "Cr", "Cr", "Cr", "Cr", "Cr", "Cr", "Cr", "Cr", "Cr", "Cr", "Cr", "Cr", "O", "Cr", "Cr", "Cr", "Cr", "Cr", "Cr", "O", "O", "Zn", "Zn", "Zn", "Zn", "O", "O", "O", "Zn", "O", "O", "Zn", "O", "Zn", "O", "Zn", "O", "O", "Zn", "Zn", "Zn", "O", "Zn", "O", "O", "Zn", "Zn", "O", "O", "Zn", "O", "Zn", "O", "O", "O", "O", "Zn", "Zn", "Zn", "Zn", "Zn", "O", "Zn", "O", "Zn", "O", "Zn", "O", "Zn", "O", "Zn", "O", "Zn", "O", "Zn", "O", "Zn", "O", "Zn", "O", "Zn", "O", "Zn", "O", "Zn", "O", "Zn", "O", "Zn", "O", "Zn", "O", "Zn", "O", "Zn", "O", "Zn", "O", "Zn", "O", "Zn", "O", "Zn", "O", "Zn", "O", "Zn", "O", "Zn", "O", "Zn", "O", "Zn", "O", "Zn", "O", "Zn", "O", "Zn", "O", "Zn", "O", "Zn", "O", "Zn", "Zn", "Zn", "Zn", "O", "O", "O", "O", "Zn", "O", "O", "Zn", "Zn", "O", "Zn", "O", "O", "Zn", "Zn", "O", "O", "Zn", "O", "Zn", "Zn", "Zn", "O", "O", "O", "Zn", "Zn", "O", "O", "O", "Zn", "Zn", "Zn", "O", "O", "Cr", "O", "Cr", "Cr", "Cr", "Cr", "Cr", "Cr", "Cr", "Cr", "Cr", "Cr", "Cr", "Cr", "Cr", "Cr", "Cr", "Cr", "Cr", "Cr", "Cr", "Cr", "Cr", "Cr", "Cr", "Cr", "Cr", "Cr", "Cr", "Cr", "Cr", "Cr", "Cr", "Cr", "Cr", "Cr", "Cr", "Cr", "Cr", "Cr", "Cr", "Cr", "Cr", "Cr", "Cr", "Cr", "Cr", "Cr", "Cr", "Cr", "Cr", "Cr", "Cr", "Cr", "Cr", "Cr", "Cr"], "cartesian_positions_angstrom": [[-3.485, 7.282, -15.722], [-5.795, 6.523, -15.692], [2.579, 5.039, -15.63], [-8.071, 5.772, -15.632], [0.204, 4.313, -15.579], [-2.112, 3.584, -15.576], [-4.477, 2.745, -15.567], [-4.425, 4.955, -14.574], [-7.941, 7.878, -14.48], [-0.543, 1.938, -14.444], [-5.686, 8.59, -14.484], [-6.718, 4.171, -14.423], [0.463, 6.347, -14.382], [-2.107, 5.84, -14.336], [-0.964, 7.343, -13.681], [-2.922, 3.527, -13.513], [-4.228, 6.781, -13.447], [1.916, 4.735, -13.427], [-0.47, 4.073, -13.385], [-8.906, 5.566, -13.266], [-6.498, 6.193, -13.251], [0.442, 5.558, -12.598], [-2.041, 4.92, -12.562], [-5.394, 3.429, -12.422], [-1.262, 1.989, -12.02], [1.408, 2.689, -11.981], [-4.771, 8.68, -12.024], [-5.098, 6.459, -11.873], [2.795, 5.239, -11.815], [-7.72, 5.986, -11.812], [-1.64, 5.022, -10.556], [-4.886, 3.344, -10.468], [-1.637, 3.0, -10.351], [-4.842, 5.332, -10.285], [1.585, 3.143, -10.099], [1.684, 5.106, -10.132], [-4.831, 8.683, -10.102], [-8.066, 5.418, -9.943], [-0.076, 5.737, -9.503], [-3.117, 5.852, -9.48], [-3.353, 2.517, -9.508], [-3.176, 7.848, -9.412], [-6.404, 7.884, -9.261], [-6.349, 5.928, -9.177], [-0.089, 2.604, -9.204], [-0.043, 0.645, -9.127], [-3.26, 3.203, -7.615], [-3.208, 5.201, -7.592], [-0.026, 5.256, -7.545], [-3.219, 8.435, -7.508], [-0.02, 3.283, -7.39], [-6.436, 5.184, -7.377], [-6.467, 8.468, -7.373], [-6.489, 10.428, -7.296], [-1.633, 5.846, -6.58], [-4.774, 5.821, -6.541], [1.552, 5.881, -6.528], [-8.064, 5.857, -6.487], [-1.681, 2.636, -6.549], [-1.599, 7.827, -6.57], [-4.816, 7.798, -6.537], [-8.107, 7.833, -6.506], [-1.62, 5.242, -4.697], [-1.63, 3.258, -4.676], [1.607, 5.236, -4.665], [1.619, 3.261, -4.645], [-4.846, 5.219, -4.667], [-4.856, 3.235, -4.695], [-8.094, 5.209, -4.633], [-4.852, 8.46, -4.67], [-3.239, 2.62, -3.74], [0.0, 5.866, -3.74], [0.0, 2.62, -3.74], [0.0, 0.64, -3.74], [-3.239, 7.846, -3.74], [-3.239, 5.866, -3.74], [-6.478, 7.846, -3.74], [-6.478, 5.866, -3.74], [0.0, 5.233, -1.87], [0.0, 3.253, -1.87], [0.0, 0.008, -1.87], [-6.478, 8.479, -1.87], [-3.239, 5.233, -1.87], [-3.239, 3.253, -1.87], [-6.478, 5.233, -1.87], [-3.239, 8.479, -1.87], [-1.619, 2.62, -0.935], [1.619, 5.866, -0.935], [1.619, 2.62, -0.935], [-8.097, 5.866, -0.935], [-4.858, 2.62, -0.935], [-1.619, 5.866, -0.935], [-4.858, 7.846, -0.935], [-4.858, 5.866, -0.935], [1.619, 5.233, 0.935], [1.619, 3.253, 0.935], [-8.097, 5.233, 0.935], [-4.858, 8.479, 0.935], [-1.619, 5.233, 0.935], [-1.619, 3.253, 0.935], [-4.858, 5.233, 0.935], [-4.858, 3.253, 0.935], [0.0, 2.62, 1.87], [0.0, 0.64, 1.87], [-6.478, 7.846, 1.87], [-6.478, 5.866, 1.87], [-3.239, 2.62, 1.87], [0.0, 5.866, 1.87], [-3.239, 7.846, 1.87], [-3.239, 5.866, 1.87], [0.0, 0.008, 3.74], [-6.478, 8.479, 3.74], [-6.478, 5.233, 3.74], [-3.239, 8.479, 3.74], [0.0, 5.233, 3.74], [0.0, 3.253, 3.74], [-3.239, 5.233, 3.74], [-3.239, 3.253, 3.74], [1.63, 2.609, 4.674], [-8.102, 5.848, 4.712], [-4.865, 7.86, 4.694], [-4.871, 5.878, 4.663], [-1.609, 2.592, 4.634], [1.632, 5.842, 4.686], [-4.868, 2.621, 4.654], [-1.615, 5.874, 4.633], [-1.6, 5.196, 6.478], [1.703, 5.183, 6.55], [-4.928, 5.262, 6.536], [-8.109, 5.228, 6.593], [-4.89, 3.278, 6.515], [-1.526, 3.219, 6.5], [1.684, 3.208, 6.553], [-4.91, 8.474, 6.579], [-3.215, 2.572, 7.266], [-3.237, 5.91, 7.299], [0.036, 5.835, 7.36], [-3.266, 7.873, 7.457], [0.072, 2.543, 7.456], [-6.512, 5.85, 7.583], [-6.477, 7.848, 7.628], [0.016, 0.565, 7.642], [-3.157, 3.303, 9.068], [-3.231, 5.259, 9.123], [0.097, 5.194, 9.212], [0.231, 3.229, 9.302], [-3.313, 8.432, 9.382], [-6.572, 5.19, 9.461], [-6.482, 8.421, 9.546], [-6.468, 10.416, 9.581], [-1.535, 7.871, 9.95], [-1.532, 2.785, 9.989], [-1.58, 5.911, 9.96], [-4.818, 5.746, 10.15], [1.565, 6.041, 10.227], [-4.843, 7.729, 10.448], [-8.084, 7.759, 10.55], [-8.078, 5.71, 10.667], [-3.92, 3.06, 11.708], [-1.326, 3.637, 11.739], [-1.912, 5.677, 11.87], [-4.531, 4.992, 11.926], [0.745, 6.234, 11.955], [1.383, 3.326, 12.368], [-5.524, 7.67, 12.39], [-8.032, 5.286, 12.674], [0.062, 1.032, 12.899], [-2.536, 3.393, 13.162], [-0.214, 4.07, 13.211], [-1.651, 7.842, 13.248], [-3.853, 7.155, 13.288], [-6.302, 6.189, 13.307], [2.322, 4.682, 13.283], [1.228, 2.305, 14.105], [-5.997, 8.457, 14.202], [-0.14, 6.155, 14.235], [-2.437, 5.43, 14.316], [-6.961, 3.906, 14.374], [-1.102, 1.721, 14.315], [-4.736, 4.682, 14.392], [1.436, 4.507, 15.399], [-0.905, 3.781, 15.426], [-6.952, 6.08, 15.472], [-4.622, 6.787, 15.526], [-9.203, 5.282, 15.531], [-3.263, 3.05, 15.513], [-2.3, 7.504, 15.562], [-6.893, 8.128, 16.606], [-3.157, 5.126, 16.659], [-4.56, 8.886, 16.647], [0.528, 2.162, 16.585], [-0.849, 5.873, 16.623], [-5.478, 4.39, 16.686], [-1.798, 1.415, 16.595], [2.932, 5.007, 17.776], [-3.087, 7.246, 17.833], [-7.706, 5.764, 17.841], [0.612, 4.252, 17.788], [-4.011, 2.764, 17.828], [-5.401, 6.51, 17.821], [-1.706, 3.504, 17.809], [-0.242, 1.871, 18.959], [-6.264, 4.132, 18.991], [-7.644, 7.856, 18.955], [0.698, 6.345, 18.95], [-3.936, 4.866, 18.982], [-5.336, 8.608, 18.988], [-1.62, 5.609, 18.972], [-0.178, 3.979, 20.1], [-6.161, 6.229, 20.158], [2.136, 4.719, 20.147], [-2.482, 3.23, 20.12], [-3.852, 6.976, 20.146], [-8.494, 5.476, 20.149], [-1.536, 7.71, 20.132], [-0.098, 6.088, 21.298], [-6.087, 8.324, 21.335], [-1.03, 1.596, 21.277], [-2.409, 5.337, 21.308], [-7.019, 3.844, 21.34], [1.304, 2.333, 21.298], [-4.72, 4.601, 21.312]]}}, {"contact_face": "(110)", "contact_strains_percent": [5.5, -5.5], "area_angstrom2": 50.8, "formula": "Cr63O50Zn48", "electron_barrier_eV": 0.0, "hole_barrier_eV": 2.49, "interface_energy_J_per_m2": 1.37, "rough_electron_barriers_at_the_semiconductors_upper_and_lower_faces_from_the_field_in_its_middle_eV": [-0.15, 0.16], "k_mesh": [4, 4, 1], "largest_force_eV_per_angstrom": 0.08, "relaxation_settled": true, "thickest_mixed_layer_angstrom": 0.0, "contact_atoms": 63, "contact_atoms_over_3.6_angstrom_from_the_semiconductors": 37, "structure_from_the_learned_potential": {"lattice_angstrom": [[3.239, 5.226, 0.0], [-6.478, 5.226, 0.0], [0.069, 0.827, 36.708]], "species": ["Cr", "Cr", "Cr", "Cr", "Cr", "Cr", "Cr", "Cr", "Cr", "Cr", "Cr", "Cr", "Cr", "Cr", "Cr", "Cr", "Cr", "Cr", "O", "O", "O", "O", "Zn", "Zn", "Zn", "Zn", "Zn", "Zn", "O", "O", "O", "O", "O", "O", "Zn", "Zn", "Zn", "Zn", "Zn", "Zn", "O", "O", "O", "O", "O", "O", "Zn", "Zn", "Zn", "Zn", "O", "Zn", "O", "Zn", "O", "Zn", "O", "Zn", "O", "Zn", "O", "Zn", "O", "Zn", "O", "Zn", "O", "Zn", "O", "Zn", "O", "Zn", "O", "Zn", "O", "Zn", "O", "Zn", "O", "Zn", "O", "Zn", "O", "Zn", "O", "Zn", "O", "Zn", "O", "Zn", "O", "Zn", "O", "Zn", "O", "Zn", "O", "Zn", "Zn", "Zn", "O", "O", "O", "O", "O", "O", "Zn", "Zn", "Zn", "Zn", "Zn", "Zn", "O", "O", "O", "O", "Cr", "Cr", "Cr", "Cr", "Cr", "Cr", "Cr", "Cr", "Cr", "Cr", "Cr", "Cr", "Cr", "Cr", "Cr", "Cr", "Cr", "Cr", "Cr", "Cr", "Cr", "Cr", "Cr", "Cr", "Cr", "Cr", "Cr", "Cr", "Cr", "Cr", "Cr", "Cr", "Cr", "Cr", "Cr", "Cr", "Cr", "Cr", "Cr", "Cr", "Cr", "Cr", "Cr", "Cr", "Cr"], "cartesian_positions_angstrom": [[-4.223, 3.524, -15.754], [-3.49, 8.168, -15.743], [-2.038, 1.779, -15.738], [-1.338, 6.414, -15.719], [0.47, 2.37, -15.717], [-3.845, 5.816, -15.716], [-1.653, 4.132, -15.711], [0.855, 4.714, -15.682], [-6.367, 5.259, -15.674], [-3.096, 2.713, -13.913], [-2.365, 7.294, -13.825], [-0.588, 3.229, -13.828], [-4.777, 6.732, -13.821], [1.835, 3.799, -13.684], [-0.834, 1.02, -13.665], [-2.172, 9.591, -13.622], [-0.261, 5.723, -13.612], [-2.889, 4.955, -13.576], [0.337, 4.29, -12.482], [2.828, 4.8, -12.432], [-4.383, 5.45, -12.37], [-1.798, 5.933, -12.333], [-1.153, 7.996, -11.81], [-1.924, 2.441, -11.787], [0.702, 2.337, -11.74], [1.663, 5.025, -10.493], [-1.6, 5.217, -10.367], [-4.824, 5.208, -10.324], [1.528, 3.068, -10.178], [-1.634, 3.257, -10.075], [-1.612, 8.456, -10.066], [0.073, 5.777, -9.478], [-0.023, 0.526, -9.453], [-3.21, 5.803, -9.397], [-3.281, 7.766, -9.299], [0.009, 7.732, -9.164], [-0.072, 2.49, -9.14], [0.016, 5.198, -7.518], [-3.241, 10.4, -7.498], [-3.229, 5.198, -7.484], [-3.256, 8.43, -7.464], [-3.241, 3.222, -7.386], [-0.006, 3.227, -7.384], [1.625, 5.834, -6.582], [-1.601, 5.836, -6.587], [-4.864, 5.826, -6.583], [-1.646, 7.815, -6.499], [-4.849, 7.804, -6.488], [-1.627, 2.584, -6.458], [-1.617, 5.244, -4.672], [-1.62, 3.265, -4.646], [-4.859, 5.232, -4.666], [-1.623, 8.478, -4.669], [1.619, 5.232, -4.667], [1.621, 3.254, -4.666], [-3.239, 2.62, -3.74], [0.0, 5.866, -3.74], [-3.239, 7.846, -3.74], [-3.239, 5.866, -3.74], [0.0, 2.62, -3.74], [0.0, 0.64, -3.74], [0.0, 5.233, -1.87], [0.0, 3.253, -1.87], [-3.239, 5.233, -1.87], [-3.239, 3.253, -1.87], [0.0, 0.008, -1.87], [-3.239, 8.479, -1.87], [-1.619, 2.62, -0.935], [1.619, 5.866, -0.935], [-1.619, 7.846, -0.935], [-1.619, 5.866, -0.935], [1.619, 2.62, -0.935], [-4.858, 5.866, -0.935], [1.619, 5.233, 0.935], [1.619, 3.253, 0.935], [-1.619, 5.233, 0.935], [-1.619, 3.253, 0.935], [-4.858, 5.233, 0.935], [-1.619, 8.479, 0.935], [0.0, 2.62, 1.87], [0.0, 0.64, 1.87], [-3.239, 2.62, 1.87], [0.0, 5.866, 1.87], [-3.239, 7.846, 1.87], [-3.239, 5.866, 1.87], [0.0, 0.008, 3.74], [-3.239, 8.479, 3.74], [0.0, 5.233, 3.74], [0.0, 3.253, 3.74], [-3.239, 5.233, 3.74], [-3.239, 3.253, 3.74], [1.619, 2.621, 4.667], [-4.855, 5.874, 4.627], [-1.623, 2.665, 4.689], [1.618, 5.914, 4.598], [-1.618, 7.839, 4.692], [-1.621, 5.863, 4.691], [1.648, 5.182, 6.361], [-4.845, 5.14, 6.398], [-1.634, 5.224, 6.536], [1.636, 3.233, 6.593], [-1.656, 3.246, 6.63], [-1.613, 8.403, 6.69], [0.013, 0.69, 7.218], [0.052, 5.814, 7.336], [-3.284, 5.855, 7.373], [-0.01, 2.667, 7.5], [0.022, 7.782, 7.636], [-3.268, 7.826, 7.634], [0.687, 5.244, 9.009], [-6.319, 5.452, 9.029], [-3.798, 5.162, 9.063], [0.022, 2.816, 9.577], [-3.808, 8.416, 9.597], [-2.581, 2.331, 9.655], [-1.803, 6.76, 9.808], [-1.032, 1.744, 10.822], [-4.97, 7.512, 10.819], [-2.351, 8.25, 10.896], [-0.307, 6.436, 10.963], [2.078, 4.665, 10.978], [-0.417, 4.102, 11.016], [-2.963, 3.582, 11.045], [-5.139, 5.271, 11.154], [-2.664, 5.773, 11.158], [0.546, 3.18, 12.902], [-1.97, 2.606, 12.94], [0.914, 5.514, 12.967], [0.161, 0.872, 12.977], [-3.415, 8.986, 12.978], [-1.232, 7.282, 12.982], [-3.749, 6.706, 12.998], [-1.598, 4.945, 13.003], [-4.136, 4.357, 13.042], [-0.894, 1.746, 14.972], [-0.536, 4.059, 14.984], [-3.052, 3.489, 14.992], [-0.167, 6.393, 14.976], [-2.685, 5.817, 14.987], [-5.222, 5.231, 14.983], [-2.34, 8.134, 14.996], [-4.858, 7.548, 14.979], [1.968, 4.638, 14.97], [-1.972, 2.614, 16.984], [-1.612, 4.936, 16.989], [-4.135, 4.356, 16.988], [-1.253, 7.259, 16.986], [-3.78, 6.676, 16.987], [0.176, 0.868, 16.986], [-3.42, 9.0, 16.983], [0.543, 3.194, 16.981], [0.905, 5.516, 16.988], [-3.059, 3.486, 18.99], [-2.694, 5.806, 18.984], [-5.222, 5.224, 18.984], [-2.349, 8.121, 18.98], [-4.868, 7.539, 18.979], [-0.899, 1.745, 18.991], [1.983, 4.646, 19.003], [-0.528, 4.074, 18.998], [-0.175, 6.391, 18.981]]}, "structure_relaxed_in_r2scan": {"lattice_angstrom": [[3.239, 5.226, 0.0], [-6.478, 5.226, 0.0], [0.082, 0.807, 36.701]], "species": ["Cr", "Cr", "Cr", "Cr", "Cr", "Cr", "Cr", "Cr", "Cr", "Cr", "Cr", "Cr", "Cr", "Cr", "Cr", "Cr", "Cr", "Cr", "O", "O", "O", "O", "Zn", "Zn", "Zn", "Zn", "Zn", "Zn", "O", "O", "O", "O", "O", "O", "Zn", "Zn", "Zn", "Zn", "Zn", "Zn", "O", "O", "O", "O", "O", "O", "Zn", "Zn", "Zn", "Zn", "O", "Zn", "O", "Zn", "O", "Zn", "O", "Zn", "O", "Zn", "O", "Zn", "O", "Zn", "O", "Zn", "O", "Zn", "O", "Zn", "O", "Zn", "O", "Zn", "O", "Zn", "O", "Zn", "O", "Zn", "O", "Zn", "O", "Zn", "O", "Zn", "O", "Zn", "O", "Zn", "O", "Zn", "O", "Zn", "O", "Zn", "O", "Zn", "Zn", "Zn", "O", "O", "O", "O", "O", "O", "Zn", "Zn", "Zn", "Zn", "Zn", "Zn", "O", "O", "O", "O", "Cr", "Cr", "Cr", "Cr", "Cr", "Cr", "Cr", "Cr", "Cr", "Cr", "Cr", "Cr", "Cr", "Cr", "Cr", "Cr", "Cr", "Cr", "Cr", "Cr", "Cr", "Cr", "Cr", "Cr", "Cr", "Cr", "Cr", "Cr", "Cr", "Cr", "Cr", "Cr", "Cr", "Cr", "Cr", "Cr", "Cr", "Cr", "Cr", "Cr", "Cr", "Cr", "Cr", "Cr", "Cr"], "cartesian_positions_angstrom": [[-4.231, 3.562, -15.749], [-3.497, 8.204, -15.744], [-2.057, 1.812, -15.733], [-1.355, 6.445, -15.726], [0.461, 2.409, -15.712], [-3.865, 5.853, -15.714], [-1.678, 4.166, -15.704], [0.848, 4.755, -15.676], [-6.379, 5.3, -15.666], [-3.11, 2.719, -13.879], [-2.372, 7.31, -13.813], [-0.592, 3.263, -13.807], [-4.79, 6.742, -13.807], [1.83, 3.836, -13.672], [-0.866, 1.032, -13.665], [-2.21, 9.591, -13.613], [-0.281, 5.713, -13.614], [-2.866, 4.971, -13.578], [0.333, 4.327, -12.454], [2.799, 4.845, -12.387], [-4.391, 5.425, -12.378], [-1.809, 5.935, -12.318], [-1.165, 8.012, -11.793], [-1.904, 2.52, -11.781], [0.74, 2.387, -11.743], [1.684, 5.04, -10.538], [-1.584, 5.23, -10.404], [-4.808, 5.228, -10.36], [1.525, 3.098, -10.132], [-1.629, 3.288, -10.024], [-1.603, 8.491, -10.019], [0.089, 5.792, -9.481], [-0.009, 0.546, -9.455], [-3.196, 5.82, -9.397], [-3.274, 7.781, -9.311], [0.016, 7.748, -9.168], [-0.07, 2.508, -9.138], [0.022, 5.201, -7.558], [-3.236, 10.401, -7.535], [-3.223, 5.199, -7.516], [-3.254, 8.435, -7.443], [-3.238, 3.227, -7.362], [-0.005, 3.235, -7.356], [1.631, 5.834, -6.582], [-1.594, 5.836, -6.586], [-4.86, 5.825, -6.582], [-1.644, 7.816, -6.508], [-4.846, 7.804, -6.495], [-1.624, 2.584, -6.46], [-1.616, 5.243, -4.692], [-1.62, 3.266, -4.631], [-4.858, 5.23, -4.685], [-1.623, 8.477, -4.656], [1.619, 5.23, -4.688], [1.621, 3.253, -4.652], [-3.239, 2.62, -3.74], [0.0, 5.866, -3.74], [-3.239, 7.846, -3.74], [-3.239, 5.866, -3.74], [0.0, 2.62, -3.74], [0.0, 0.64, -3.74], [0.0, 5.233, -1.87], [0.0, 3.253, -1.87], [-3.239, 5.233, -1.87], [-3.239, 3.253, -1.87], [0.0, 0.008, -1.87], [-3.239, 8.479, -1.87], [-1.619, 2.62, -0.935], [1.619, 5.866, -0.935], [-1.619, 7.846, -0.935], [-1.619, 5.866, -0.935], [1.619, 2.62, -0.935], [-4.858, 5.866, -0.935], [1.619, 5.233, 0.935], [1.619, 3.253, 0.935], [-1.619, 5.233, 0.935], [-1.619, 3.253, 0.935], [-4.858, 5.233, 0.935], [-1.619, 8.479, 0.935], [0.0, 2.62, 1.87], [0.0, 0.64, 1.87], [-3.239, 2.62, 1.87], [0.0, 5.866, 1.87], [-3.239, 7.846, 1.87], [-3.239, 5.866, 1.87], [0.0, 0.008, 3.74], [-3.239, 8.479, 3.74], [0.0, 5.233, 3.74], [0.0, 3.253, 3.74], [-3.239, 5.233, 3.74], [-3.239, 3.253, 3.74], [1.62, 2.619, 4.698], [-4.854, 5.875, 4.608], [-1.622, 2.665, 4.716], [1.619, 5.918, 4.574], [-1.617, 7.837, 4.722], [-1.62, 5.863, 4.67], [1.662, 5.197, 6.359], [-4.843, 5.161, 6.408], [-1.627, 5.238, 6.549], [1.647, 3.25, 6.595], [-1.643, 3.26, 6.629], [-1.607, 8.419, 6.683], [0.018, 0.732, 7.176], [0.067, 5.837, 7.301], [-3.28, 5.876, 7.344], [0.004, 2.688, 7.535], [0.027, 7.8, 7.65], [-3.252, 7.829, 7.672], [0.666, 5.308, 9.015], [-6.32, 5.433, 9.001], [-3.784, 5.177, 9.061], [0.016, 2.792, 9.586], [-3.837, 8.4, 9.566], [-2.593, 2.317, 9.633], [-1.811, 6.759, 9.778], [-1.017, 1.716, 10.82], [-4.943, 7.49, 10.825], [-2.385, 8.219, 10.877], [-0.325, 6.434, 10.961], [2.058, 4.659, 10.971], [-0.429, 4.09, 10.997], [-2.961, 3.568, 11.036], [-5.146, 5.254, 11.112], [-2.67, 5.773, 11.143], [0.522, 3.194, 12.904], [-1.981, 2.631, 12.938], [0.907, 5.539, 12.96], [0.157, 0.885, 12.968], [-3.431, 8.995, 12.978], [-1.242, 7.3, 12.972], [-3.77, 6.724, 12.988], [-1.609, 4.959, 13.006], [-4.146, 4.361, 13.028], [-0.904, 1.763, 14.97], [-0.542, 4.065, 14.974], [-3.065, 3.494, 14.986], [-0.18, 6.407, 14.969], [-2.698, 5.818, 14.975], [-5.238, 5.236, 14.974], [-2.354, 8.146, 14.985], [-4.869, 7.558, 14.974], [1.949, 4.643, 14.949], [-1.979, 2.625, 16.981], [-1.626, 4.942, 16.978], [-4.149, 4.363, 16.983], [-1.262, 7.263, 16.981], [-3.794, 6.686, 16.981], [0.159, 0.867, 16.973], [-3.424, 9.008, 16.981], [0.534, 3.208, 16.978], [0.897, 5.518, 16.98], [-3.068, 3.494, 18.989], [-2.699, 5.818, 18.982], [-5.226, 5.24, 18.982], [-2.361, 8.13, 18.983], [-4.874, 7.545, 18.972], [-0.904, 1.753, 18.986], [1.973, 4.662, 19.002], [-0.537, 4.082, 19.002], [-0.183, 6.4, 18.983]]}}, {"contact_face": "(110)", "contact_strains_percent": [6.2, 2.4], "area_angstrom2": 67.7, "formula": "Cr77O74Zn71", "electron_barrier_eV": 0.02, "hole_barrier_eV": 2.48, "interface_energy_J_per_m2": 1.51, "rough_electron_barriers_at_the_semiconductors_upper_and_lower_faces_from_the_field_in_its_middle_eV": [-0.05, 0.09], "k_mesh": [4, 4, 1], "largest_force_eV_per_angstrom": 0.048, "relaxation_settled": true, "thickest_mixed_layer_angstrom": 0.0, "contact_atoms": 77, "contact_atoms_over_3.6_angstrom_from_the_semiconductors": 45, "structure_from_the_learned_potential": {"lattice_angstrom": [[6.478, 0.0, 0.0], [0.0, 10.451, 0.0], [1.826, 2.99, 38.985]], "species": ["Cr", "Cr", "Cr", "Cr", "Cr", "Cr", "Cr", "Cr", "Cr", "Cr", "Cr", "Cr", "Cr", "Cr", "Cr", "Cr", "Cr", "Cr", "Cr", "Cr", "Cr", "Cr", "O", "O", "O", "O", "O", "Zn", "Zn", "Zn", "Zn", "Zn", "Zn", "Zn", "O", "O", "O", "O", "O", "Zn", "O", "O", "O", "Zn", "Zn", "Zn", "O", "Zn", "Zn", "Zn", "Zn", "O", "O", "O", "O", "O", "O", "O", "Zn", "Zn", "Zn", "Zn", "Zn", "O", "Zn", "O", "Zn", "O", "Zn", "O", "Zn", "O", "Zn", "O", "Zn", "O", "Zn", "O", "Zn", "O", "Zn", "O", "Zn", "O", "Zn", "O", "Zn", "O", "Zn", "O", "Zn", "O", "Zn", "O", "Zn", "O", "Zn", "O", "Zn", "O", "Zn", "O", "Zn", "O", "Zn", "O", "Zn", "O", "Zn", "O", "Zn", "O", "Zn", "O", "Zn", "O", "Zn", "O", "Zn", "O", "Zn", "O", "Zn", "O", "Zn", "O", "Zn", "Zn", "Zn", "Zn", "O", "O", "O", "O", "O", "O", "O", "O", "Zn", "Zn", "Zn", "Zn", "Zn", "Zn", "Zn", "Zn", "O", "O", "O", "O", "O", "O", "O", "O", "Zn", "Zn", "Zn", "Zn", "Zn", "Zn", "Zn", "Zn", "O", "O", "O", "O", "O", "Cr", "Cr", "Cr", "Cr", "Cr", "Cr", "Cr", "Cr", "Cr", "Cr", "Cr", "Cr", "Cr", "Cr", "Cr", "Cr", "Cr", "Cr", "Cr", "Cr", "Cr", "Cr", "Cr", "Cr", "Cr", "Cr", "Cr", "Cr", "Cr", "Cr", "Cr", "Cr", "Cr", "Cr", "Cr", "Cr", "Cr", "Cr", "Cr", "Cr", "Cr", "Cr", "Cr", "Cr", "Cr", "Cr", "Cr", "Cr", "Cr", "Cr", "Cr", "Cr", "Cr", "Cr", "Cr"], "cartesian_positions_angstrom": [[1.909, 7.54, -15.58], [4.237, 8.455, -15.573], [5.986, 6.575, -15.556], [1.278, 4.639, -15.538], [2.477, 10.355, -15.526], [3.047, 2.782, -15.52], [5.397, 3.714, -15.507], [3.636, 5.617, -15.512], [4.795, 0.884, -15.501], [0.662, 1.797, -15.466], [0.132, 9.426, -15.465], [6.329, 7.892, -13.809], [1.462, 6.112, -13.679], [4.553, 9.995, -13.647], [3.863, 6.993, -13.644], [2.667, 1.366, -13.626], [2.37, 9.087, -13.629], [5.648, 5.065, -13.615], [3.283, 4.311, -13.594], [0.406, 0.397, -13.583], [1.026, 3.332, -13.559], [4.999, 2.29, -13.49], [6.032, 3.563, -12.482], [1.837, 4.739, -12.407], [4.3, 5.539, -12.372], [1.864, 0.099, -12.353], [5.418, 0.629, -12.31], [4.939, 8.195, -11.8], [1.338, 7.697, -11.774], [3.245, 2.705, -11.534], [4.788, 5.087, -10.397], [1.616, 5.018, -10.354], [1.665, 10.423, -10.329], [4.942, 0.123, -10.32], [1.755, 3.062, -10.193], [4.674, 3.14, -10.14], [1.596, 8.44, -10.073], [4.859, 8.562, -9.99], [6.448, 5.745, -9.516], [6.456, 2.599, -9.472], [3.193, 5.797, -9.43], [0.086, 0.615, -9.396], [3.285, 0.553, -9.389], [3.229, 7.756, -9.226], [6.456, 7.714, -9.19], [3.207, 2.482, -8.978], [6.476, 3.199, -7.555], [6.464, 5.17, -7.533], [0.021, 10.433, -7.5], [3.226, 5.229, -7.49], [3.259, 10.387, -7.453], [6.477, 8.449, -7.409], [3.233, 8.422, -7.402], [3.232, 3.27, -7.273], [4.868, 5.834, -6.591], [1.585, 5.831, -6.588], [4.88, 0.614, -6.572], [1.635, 0.612, -6.567], [4.915, 2.596, -6.499], [1.554, 2.592, -6.491], [4.863, 7.811, -6.481], [1.608, 7.806, -6.479], [4.859, 0.013, -4.665], [4.858, 8.484, -4.658], [4.859, 5.234, -4.673], [4.868, 3.255, -4.665], [1.62, 0.01, -4.663], [1.619, 8.482, -4.657], [1.617, 5.234, -4.672], [1.61, 3.256, -4.661], [3.239, 7.846, -3.74], [3.239, 5.866, -3.74], [3.239, 2.62, -3.74], [3.239, 0.64, -3.74], [6.478, 7.846, -3.74], [6.478, 5.866, -3.74], [6.478, 2.62, -3.74], [6.478, 0.64, -3.74], [6.478, 0.008, -1.87], [6.478, 8.479, -1.87], [6.478, 5.233, -1.87], [6.478, 3.253, -1.87], [3.239, 0.008, -1.87], [3.239, 8.479, -1.87], [3.239, 5.233, -1.87], [3.239, 3.253, -1.87], [4.858, 7.846, -0.935], [4.858, 5.866, -0.935], [4.858, 2.62, -0.935], [4.858, 0.64, -0.935], [1.619, 7.846, -0.935], [1.619, 5.866, -0.935], [1.619, 2.62, -0.935], [1.619, 0.64, -0.935], [1.619, 0.008, 0.935], [1.619, 8.479, 0.935], [1.619, 5.233, 0.935], [1.619, 3.253, 0.935], [4.858, 0.008, 0.935], [4.858, 8.479, 0.935], [4.858, 5.233, 0.935], [4.858, 3.253, 0.935], [6.478, 7.846, 1.87], [6.478, 5.866, 1.87], [6.478, 2.62, 1.87], [6.478, 0.64, 1.87], [3.239, 7.846, 1.87], [3.239, 5.866, 1.87], [3.239, 2.62, 1.87], [3.239, 0.64, 1.87], [3.239, 0.008, 3.74], [3.239, 8.479, 3.74], [3.239, 5.233, 3.74], [3.239, 3.253, 3.74], [6.478, 0.008, 3.74], [6.478, 8.479, 3.74], [6.478, 5.233, 3.74], [6.478, 3.253, 3.74], [1.618, 7.848, 4.663], [1.619, 5.87, 4.661], [1.62, 2.625, 4.667], [1.616, 0.647, 4.658], [4.861, 7.85, 4.668], [4.862, 5.871, 4.663], [4.857, 2.628, 4.67], [4.856, 0.648, 4.658], [4.828, 10.419, 6.471], [1.577, 10.424, 6.476], [1.63, 5.193, 6.479], [4.9, 5.202, 6.484], [1.625, 8.449, 6.578], [1.617, 3.217, 6.587], [4.853, 3.224, 6.593], [4.882, 8.443, 6.593], [3.207, 0.621, 7.382], [3.26, 5.826, 7.384], [6.438, 0.612, 7.412], [0.032, 5.828, 7.438], [3.249, 7.796, 7.476], [6.475, 2.588, 7.501], [3.234, 2.589, 7.513], [0.024, 7.801, 7.52], [3.114, 10.34, 9.143], [3.337, 5.125, 9.164], [6.342, 10.375, 9.198], [0.079, 5.139, 9.251], [3.242, 8.401, 9.403], [-0.001, 3.168, 9.448], [0.091, 8.414, 9.476], [3.219, 3.16, 9.487], [4.927, 5.952, 10.002], [1.52, 0.521, 10.094], [4.722, 0.571, 10.117], [1.723, 5.737, 10.129], [4.889, 7.938, 10.353], [4.872, 2.557, 10.397], [1.585, 2.471, 10.417], [1.696, 7.674, 10.417], [1.008, 10.045, 11.715], [2.167, 4.891, 11.769], [3.932, 0.178, 11.795], [4.839, 5.538, 11.814], [4.852, 8.696, 12.339], [2.488, 7.692, 12.401], [4.931, 2.672, 12.445], [1.3, 2.167, 12.473], [0.122, 6.768, 12.496], [3.4, 8.973, 13.603], [1.093, 8.087, 13.624], [5.806, 9.856, 13.683], [4.41, 4.153, 13.692], [1.846, 0.697, 13.707], [2.982, 6.279, 13.707], [5.211, 7.215, 13.712], [2.134, 3.397, 13.73], [6.348, 2.436, 13.728], [0.481, 5.357, 13.732], [4.053, 1.542, 13.813], [6.092, 1.005, 15.546], [5.479, 8.63, 15.561], [0.755, 6.685, 15.568], [0.12, 3.843, 15.58], [3.106, 7.666, 15.576], [1.383, 9.57, 15.583], [4.874, 5.748, 15.63], [1.94, 1.942, 15.634], [2.508, 4.838, 15.642], [3.738, 10.494, 15.636], [4.26, 2.912, 15.66], [6.351, 2.433, 17.55], [2.208, 3.394, 17.577], [0.449, 5.287, 17.579], [4.582, 4.343, 17.568], [2.8, 6.237, 17.557], [1.053, 8.141, 17.548], [5.17, 7.178, 17.558], [3.424, 9.08, 17.544], [1.64, 0.525, 17.548], [5.784, 10.024, 17.563], [4.006, 1.473, 17.564], [0.16, 3.86, 19.545], [2.517, 4.806, 19.539], [0.75, 6.706, 19.536], [4.866, 5.761, 19.539], [3.113, 7.655, 19.533], [1.358, 9.552, 19.527], [5.472, 8.607, 19.524], [3.708, 10.504, 19.525], [1.932, 1.957, 19.533], [6.059, 1.006, 19.531], [4.288, 2.909, 19.539], [0.46, 5.28, 21.509], [2.807, 6.235, 21.512], [1.044, 8.117, 21.498], [5.172, 7.174, 21.516], [3.419, 9.084, 21.489], [1.648, 0.526, 21.481], [5.777, 10.033, 21.485], [3.99, 1.49, 21.505], [2.226, 3.398, 21.53], [6.357, 2.431, 21.513], [4.572, 4.346, 21.517]]}, "structure_relaxed_in_r2scan": {"lattice_angstrom": [[6.478, 0.0, 0.0], [0.0, 10.451, 0.0], [1.818, 2.985, 38.863]], "species": ["Cr", "Cr", "Cr", "Cr", "Cr", "Cr", "Cr", "Cr", "Cr", "Cr", "Cr", "Cr", "Cr", "Cr", "Cr", "Cr", "Cr", "Cr", "Cr", "Cr", "Cr", "Cr", "O", "O", "O", "O", "O", "Zn", "Zn", "Zn", "Zn", "Zn", "Zn", "Zn", "O", "O", "O", "O", "O", "Zn", "O", "O", "O", "Zn", "Zn", "Zn", "O", "Zn", "Zn", "Zn", "Zn", "O", "O", "O", "O", "O", "O", "O", "Zn", "Zn", "Zn", "Zn", "Zn", "O", "Zn", "O", "Zn", "O", "Zn", "O", "Zn", "O", "Zn", "O", "Zn", "O", "Zn", "O", "Zn", "O", "Zn", "O", "Zn", "O", "Zn", "O", "Zn", "O", "Zn", "O", "Zn", "O", "Zn", "O", "Zn", "O", "Zn", "O", "Zn", "O", "Zn", "O", "Zn", "O", "Zn", "O", "Zn", "O", "Zn", "O", "Zn", "O", "Zn", "O", "Zn", "O", "Zn", "O", "Zn", "O", "Zn", "O", "Zn", "O", "Zn", "O", "Zn", "Zn", "Zn", "Zn", "O", "O", "O", "O", "O", "O", "O", "O", "Zn", "Zn", "Zn", "Zn", "Zn", "Zn", "Zn", "Zn", "O", "O", "O", "O", "O", "O", "O", "O", "Zn", "Zn", "Zn", "Zn", "Zn", "Zn", "Zn", "Zn", "O", "O", "O", "O", "O", "Cr", "Cr", "Cr", "Cr", "Cr", "Cr", "Cr", "Cr", "Cr", "Cr", "Cr", "Cr", "Cr", "Cr", "Cr", "Cr", "Cr", "Cr", "Cr", "Cr", "Cr", "Cr", "Cr", "Cr", "Cr", "Cr", "Cr", "Cr", "Cr", "Cr", "Cr", "Cr", "Cr", "Cr", "Cr", "Cr", "Cr", "Cr", "Cr", "Cr", "Cr", "Cr", "Cr", "Cr", "Cr", "Cr", "Cr", "Cr", "Cr", "Cr", "Cr", "Cr", "Cr", "Cr", "Cr"], "cartesian_positions_angstrom": [[1.915, 7.563, -15.544], [4.261, 8.488, -15.581], [5.973, 6.58, -15.566], [1.276, 4.681, -15.525], [2.507, 10.398, -15.532], [3.075, 2.796, -15.499], [5.387, 3.741, -15.495], [3.61, 5.648, -15.517], [4.83, 0.896, -15.492], [0.678, 1.836, -15.453], [0.166, 9.451, -15.474], [6.291, 7.827, -13.786], [1.454, 6.141, -13.646], [4.606, 9.989, -13.636], [3.882, 7.012, -13.612], [2.718, 1.361, -13.62], [2.421, 9.089, -13.647], [5.634, 5.096, -13.62], [3.282, 4.363, -13.607], [0.443, 0.399, -13.604], [1.026, 3.373, -13.586], [5.024, 2.261, -13.451], [6.05, 3.562, -12.49], [1.836, 4.782, -12.384], [4.307, 5.525, -12.346], [1.855, 0.063, -12.336], [5.484, 0.656, -12.302], [4.935, 8.213, -11.78], [1.294, 7.802, -11.78], [3.21, 2.756, -11.55], [4.791, 5.129, -10.414], [1.612, 5.072, -10.37], [1.667, 10.476, -10.344], [4.944, 0.18, -10.356], [1.765, 3.126, -10.15], [4.665, 3.194, -10.116], [1.586, 8.501, -10.045], [4.854, 8.631, -9.96], [6.445, 5.789, -9.496], [6.453, 2.65, -9.505], [3.192, 5.847, -9.421], [0.084, 0.669, -9.392], [3.291, 0.604, -9.383], [3.223, 7.811, -9.248], [6.449, 7.766, -9.2], [3.216, 2.528, -8.966], [6.474, 3.225, -7.536], [6.462, 5.192, -7.554], [0.02, 10.462, -7.529], [3.225, 5.259, -7.513], [3.261, 10.404, -7.484], [6.474, 8.481, -7.39], [3.23, 8.445, -7.387], [3.231, 3.305, -7.242], [4.867, 5.854, -6.582], [1.582, 5.85, -6.58], [4.877, 0.632, -6.568], [1.638, 0.63, -6.566], [4.914, 2.615, -6.504], [1.552, 2.61, -6.5], [4.861, 7.832, -6.49], [1.604, 7.827, -6.487], [4.86, 0.016, -4.683], [4.857, 8.488, -4.644], [4.859, 5.238, -4.69], [4.868, 3.26, -4.649], [1.62, 0.015, -4.682], [1.619, 8.487, -4.642], [1.617, 5.236, -4.689], [1.609, 3.259, -4.647], [3.239, 7.846, -3.74], [3.239, 5.866, -3.74], [3.239, 2.62, -3.74], [3.239, 0.64, -3.74], [6.478, 7.846, -3.74], [6.478, 5.866, -3.74], [6.478, 2.62, -3.74], [6.478, 0.64, -3.74], [6.478, 0.008, -1.87], [6.478, 8.479, -1.87], [6.478, 5.233, -1.87], [6.478, 3.253, -1.87], [3.239, 0.008, -1.87], [3.239, 8.479, -1.87], [3.239, 5.233, -1.87], [3.239, 3.253, -1.87], [4.858, 7.846, -0.935], [4.858, 5.866, -0.935], [4.858, 2.62, -0.935], [4.858, 0.64, -0.935], [1.619, 7.846, -0.935], [1.619, 5.866, -0.935], [1.619, 2.62, -0.935], [1.619, 0.64, -0.935], [1.619, 0.008, 0.935], [1.619, 8.479, 0.935], [1.619, 5.233, 0.935], [1.619, 3.253, 0.935], [4.858, 0.008, 0.935], [4.858, 8.479, 0.935], [4.858, 5.233, 0.935], [4.858, 3.253, 0.935], [6.478, 7.846, 1.87], [6.478, 5.866, 1.87], [6.478, 2.62, 1.87], [6.478, 0.64, 1.87], [3.239, 7.846, 1.87], [3.239, 5.866, 1.87], [3.239, 2.62, 1.87], [3.239, 0.64, 1.87], [3.239, 0.008, 3.74], [3.239, 8.479, 3.74], [3.239, 5.233, 3.74], [3.239, 3.253, 3.74], [6.478, 0.008, 3.74], [6.478, 8.479, 3.74], [6.478, 5.233, 3.74], [6.478, 3.253, 3.74], [1.619, 7.85, 4.683], [1.62, 5.871, 4.65], [1.62, 2.624, 4.686], [1.615, 0.646, 4.651], [4.86, 7.851, 4.687], [4.862, 5.873, 4.651], [4.857, 2.628, 4.689], [4.856, 0.649, 4.647], [4.824, 10.432, 6.483], [1.572, 10.437, 6.492], [1.63, 5.206, 6.491], [4.894, 5.215, 6.493], [1.621, 8.459, 6.575], [1.611, 3.228, 6.583], [4.849, 3.235, 6.585], [4.874, 8.454, 6.586], [3.202, 0.637, 7.376], [3.259, 5.846, 7.374], [6.43, 0.632, 7.405], [0.027, 5.84, 7.425], [3.244, 7.815, 7.513], [6.468, 2.607, 7.533], [3.23, 2.603, 7.536], [0.017, 7.812, 7.541], [3.113, 10.382, 9.172], [3.331, 5.162, 9.182], [6.33, 10.402, 9.218], [0.068, 5.178, 9.271], [3.241, 8.438, 9.408], [-0.011, 3.205, 9.452], [0.075, 8.439, 9.45], [3.216, 3.194, 9.47], [4.92, 5.991, 10.005], [1.502, 0.553, 10.082], [4.718, 0.612, 10.127], [1.717, 5.804, 10.096], [4.892, 7.977, 10.39], [4.86, 2.589, 10.421], [1.581, 2.495, 10.422], [1.68, 7.734, 10.45], [1.034, 10.118, 11.744], [2.115, 4.956, 11.758], [3.965, 0.198, 11.844], [4.832, 5.572, 11.826], [4.84, 8.699, 12.322], [2.483, 7.713, 12.385], [4.977, 2.762, 12.414], [1.285, 2.173, 12.409], [0.114, 6.788, 12.49], [3.409, 8.98, 13.617], [1.102, 8.117, 13.617], [5.814, 9.84, 13.678], [4.366, 4.201, 13.691], [1.864, 0.781, 13.721], [2.966, 6.291, 13.694], [5.231, 7.247, 13.722], [2.12, 3.441, 13.676], [6.376, 2.45, 13.711], [0.516, 5.409, 13.746], [4.092, 1.628, 13.795], [6.113, 1.011, 15.546], [5.507, 8.637, 15.574], [0.795, 6.713, 15.584], [0.14, 3.874, 15.57], [3.14, 7.677, 15.585], [1.41, 9.582, 15.561], [4.888, 5.754, 15.614], [1.962, 1.968, 15.636], [2.528, 4.843, 15.638], [3.76, 10.508, 15.616], [4.273, 2.924, 15.639], [6.354, 2.45, 17.514], [2.222, 3.417, 17.56], [0.47, 5.3, 17.568], [4.593, 4.357, 17.562], [2.823, 6.25, 17.554], [1.071, 8.157, 17.524], [5.198, 7.186, 17.536], [3.439, 9.096, 17.526], [1.66, 0.549, 17.539], [5.8, 10.042, 17.547], [4.027, 1.489, 17.548], [0.18, 3.885, 19.484], [2.534, 4.824, 19.473], [0.764, 6.719, 19.479], [4.882, 5.78, 19.474], [3.118, 7.666, 19.473], [1.367, 9.572, 19.462], [5.482, 8.626, 19.461], [3.716, 10.521, 19.457], [1.946, 1.97, 19.462], [6.077, 1.02, 19.469], [4.304, 2.929, 19.486], [0.468, 5.293, 21.386], [2.822, 6.25, 21.406], [1.042, 8.138, 21.395], [5.173, 7.201, 21.406], [3.411, 9.102, 21.384], [1.667, 0.54, 21.375], [5.772, 10.054, 21.368], [4.006, 1.503, 21.39], [2.239, 3.403, 21.428], [6.382, 2.446, 21.402], [4.587, 4.356, 21.404]]}}], "notes_on_the_results": {"notes": ["at electron barriers under 0.37 eV the Fermi level is inside r²SCAN's own conduction band, whose electrons may hold the barrier up", "the search could add or remove atoms at the chemical potentials given, as if from a reservoir, and the interface energy includes what that gained; had the two crystals been their only source, with pure elements left over, the same cells would give 2.04 J/m², or less if those elements reacted in turn"]}, "run_times": ["structure search with the learned potential PET-MAD, 7 runs (106 to 222 atoms): 647 to 1,426 s each on 16 vCPUs (AMD EPYC, Intel Xeon).", "r²SCAN relaxation in our DFT code, 4 runs (161 to 222 atoms): 204 to 763 s each on 16 vCPUs (AMD EPYC).", "r²SCAN single point in our DFT code (190 atoms): 1,100 s on 16 vCPUs (AMD EPYC).", "r²SCAN single point in our DFT code, 2 runs (161 to 222 atoms): 233 to 325 s each on 16 vCPUs (AMD EPYC).", "r²SCAN single point in our DFT code (222 atoms): 271 s on 60 vCPUs (AMD EPYC)."]}